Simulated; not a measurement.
{"formula": "Zr4SiAs", "space_group": "P4/mcc", "property": "plasma frequency and Fermi velocity", "method": {"name": "r²SCAN", "program": "The DFT code and BoltzTraP2 26.3.1", "known_error": "In our tests on 28 metals, its plasma frequencies missed the measured ones by 13% in the median and were mostly too high, most of all in the magnets Fe and FeSn, at 1.7 and 2.6 times the measured."}, "notes": ["BoltzTraP2 interpolated the bands from 576 irreducible k-points. The sums over the Fermi surface are at 300 K, without spin–orbit coupling. The plasma frequency is Drude's, unscreened. All electrons are taken to have one mean free path λ, which isn't calculated. Correlations that make electrons heavier are left out."], "structure": {"cell": {"a": 6.591, "c": 5.408}, "sites": [["Zr", "8m", 0.1554, 0.3394, 0], ["Si", "2a", 0, 0, 0.25], ["As", "2c", 0.5, 0.5, 0.25]], "relaxed_in": "r²SCAN", "starting_structure": "a calculated one from the Alexandria database"}, "values": {"plasma_frequency_eV": 3.29, "rms_fermi_velocity_1e5_m_per_s": 5.08, "resistivity_times_mean_free_path_1e-16_ohm_m2": 25.1, "lowest_plasma_frequency_eV": 1.83, "highest_plasma_frequency_eV": 5.08, "resistivity_times_mean_free_path_along_best_axis_1e-16_ohm_m2": 11.4, "resistivity_times_mean_free_path_along_worst_axis_1e-16_ohm_m2": 63.2}, "ground_state": {"method": "r²SCAN", "program": "dft", "energy_above_hull_meV_per_atom": 16, "magnetic_order": "none"}, "notes_on_the_results": {"notes": ["The plasma frequency is 1.83 eV in the ab plane and 5.08 along c, with a root mean square of 3.29. On their own k-mesh, these sums have 0.31 states per eV and atom at the Fermi level.", "The resistivity times λ is 63.2 × 10⁻¹⁶ Ω m² in the ab plane and 11.4 along c, with a harmonic mean of 25.1."]}, "run_times": {"this_property": ["r²SCAN single point with band energies (12 atoms, 180 k-points, bands at 42 k-points): 24 s on 4 vCPUs (AMD EPYC).", "r²SCAN single point with band energies, 6 runs (12 atoms, 180 k-points): from 11 s (bands at 100 k-points) to 24 s (bands at 576 k-points) on 16 vCPUs (AMD EPYC), summing to 1.7 min.", "BoltzTraP2, band interpolation and Boltzmann transport, 4 runs (12 atoms, 7 bands): from 4 s (42 irreducible k-points) to 6 s (576 irreducible k-points) on 4 vCPUs (AMD EPYC), summing to 18 s.", "Together these used 30 vCPU-minutes."]}}